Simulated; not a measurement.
{"formula": "SrAgIn3", "space_group": "Cmcm", "property": "plasma frequency and Fermi velocity", "method": {"name": "r²SCAN", "program": "The DFT code and BoltzTraP2 26.3.1", "known_error": "In our tests on 28 metals, its plasma frequencies missed the measured ones by 13% in the median and were mostly too high, most of all in the magnets Fe and FeSn, at 1.7 and 2.6 times the measured."}, "notes": ["BoltzTraP2 interpolated the bands from 959 irreducible k-points. The sums over the Fermi surface are at 300 K, without spin–orbit coupling. The plasma frequency is Drude's, unscreened. All electrons are taken to have one mean free path λ, which isn't calculated. Correlations that make electrons heavier are left out."], "values": {"plasma_frequency_eV": 5.0, "rms_fermi_velocity_1e5_m_per_s": 8.41, "resistivity_times_mean_free_path_1e-16_ohm_m2": 17.5, "lowest_plasma_frequency_eV": 4.49, "highest_plasma_frequency_eV": 5.35, "resistivity_times_mean_free_path_along_best_axis_1e-16_ohm_m2": 15.4, "resistivity_times_mean_free_path_along_worst_axis_1e-16_ohm_m2": 20.6}, "structure": {"cell": {"a": 6.564, "b": 12.453, "c": 6.537}, "sites": [["Sr", "4c", 0, 0.2484, 0.25], ["Ag", "4c", 0, 0.6369, 0.25], ["In", "4c", 0, 0.8541, 0.25], ["In", "8e", 0.2579, 0, 0]], "relaxed_in": "r²SCAN", "starting_structure": "a calculated one from the Alexandria database"}, "ground_state": {"method": "r²SCAN", "program": "dft", "energy_above_hull_meV_per_atom": 0, "magnetic_order": "none"}, "notes_on_the_results": {"notes": ["The plasma frequency is 5.35 eV along c, 5.13 along a and 4.49 along b, with a root mean square of 5.00. On their own k-mesh, these sums have 0.36 states per eV and atom at the Fermi level.", "The resistivity times λ is 15.4 × 10⁻¹⁶ Ω m² along c, 17.2 along a and 20.6 along b, with a harmonic mean of 17.5."]}, "run_times": {"this_property": ["r²SCAN single point with band energies, 7 runs (10 atoms, 180 k-points): from 10 s (bands at 150 k-points) to 31 s (bands at 959 k-points) on 16 vCPUs (AMD EPYC), summing to 2.0 min.", "BoltzTraP2, band interpolation and Boltzmann transport, 4 runs (10 atoms, 6 bands): from 9 s (60 irreducible k-points) to 17 s (959 irreducible k-points) on 4 vCPUs (AMD EPYC), summing to 47 s.", "Together these used 35 vCPU-minutes."]}}